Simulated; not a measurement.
{"formula": "K2PdH4", "space_group": "I4/mmm", "property": "electric field gradients and quadrupole couplings", "method": {"name": "r²SCAN", "program": "dft", "known_error": "In our tests on 74 crystals, 83 quadrupole couplings of various elements lay typically 10% from the measured ones, and within 25% four times in five, though small ones can be far off."}, "notes": ["The gradients are for atoms at rest. Vzz is the tensor's principal value of largest size. A coupling is the size of eQVzz/h, for the isotope's tabulated quadrupole moment Q (Stone, IAEA, INDC(NDS)-0833, 2021).", "Our tests had no ²H.", "The remaining notes are on the crystal's structure and ground state.", "The gap in r²SCAN is typically 20 to 30% too narrow, by our tests."], "values": {"sites": {"K": {"Vzz_1e21_V_per_m2": -1.04, "asymmetry": 0.0, "Vzz_axis": "along c", "isotope": "39K", "quadrupole_coupling_size_MHz": 1.52, "highest_NQR_line_MHz": 0.759}, "Pd": {"Vzz_1e21_V_per_m2": null}, "H": {"Vzz_1e21_V_per_m2": 0.97, "asymmetry": 0.04, "isotope": "2H", "quadrupole_coupling_size_MHz": 0.067, "highest_NQR_line_MHz": 0.051}}}, "structure": {"cell": {"a": 5.833, "c": 7.614}, "sites": [["K", "4d", 0, 0.5, 0.25], ["Pd", "2a", 0, 0, 0], ["H", "8h", 0.1996, 0.1996, 0]], "relaxed_in": "r²SCAN", "starting_structure": "a calculated one from the Materials Project"}, "ground_state": {"method": "r²SCAN", "program": "dft", "energy_above_hull_meV_per_atom": 0, "magnetic_order": "none"}, "notes_on_the_results": {"notes": ["In 10²¹ V/m², Vzz comes out as +22.0 (asymmetry 0.00) at Pd. That isn't given as a value, since it's what is left of large parts that cancel, on which our codes have disagreed."]}, "run_times": {"this_property": ["r²SCAN single point with electric field gradients (7 atoms, 7×7×7 k-mesh): 3 s on 4 vCPUs (AMD EPYC)."]}}